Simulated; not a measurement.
{"formula": "RbAlSiO4", "space_group": "Pna2_1", "property": "point defect", "of": {"defect": "Si on Al's site"}, "method": {"name": "r²SCAN supercell at one k-point, searched from several starting structures in PBEsol, relaxed in VASP, given its energies by single points in our DFT code, corrected for its size, and set against HSE06's band edges", "program": "VASP 6.6.1 for the supercells' structures, with our DFT code for their energies, our DFT code for the band edges and the permittivity, and pydefect 0.10.1 for the correction", "known_error": "This sort of defect wasn't checked systematically, but donors' levels deeper than 0.1 eV were 0.4 eV from measured ones on average, and anion vacancies' 0.6 eV; formation energies were 0.5 eV off for Schottky and Frenkel pairs, nearly all in halides, and a like calculation of neutral oxygen vacancies was 0.8 eV off. All those tests but the oxygen vacancies' had VASP's energies for the supercells, and not our DFT code's. The cells weren't relaxed again in our DFT code, which would usually change the energies only slightly."}, "notes": ["Charges from +1 to −1 were calculated, in a supercell of 56 atoms whose images lie 10.2 Å apart. There, at one mean-value k-point, away from Γ, VASP relaxed ten defect structures with PBEsol, and then, with r²SCAN, the best at each charge that the defect held. A relaxation stops, often at its first step in the second functional, once it is predicted to gain under 4 meV more in the first or 8 meV in the second, and that gain is counted. One that runs out of steps may have up to 50 meV left. The size correction (after Kumagai and Oba) uses a static permittivity of 6.5 to 7.7 by axis.", "The remaining notes are on the crystal's structure and ground state.", "The gap in r²SCAN is typically 20 to 30% too narrow, by our tests."], "caution": "Some of these results are doubtful; see the notes after them.", "values": {"host_band_gap_eV": 6.25, "stable_charges": [1, 0], "further_charges_may_be_stable": true, "transition_levels": [{"charges": "+1/0", "above_valence_band_eV": null, "below_conduction_band_eV": null}], "formation_energy_with_fermi_level_at_valence_band_top_eV": {"+1": -4.54, "0": null, "-1": 7.6}, "formation_energy_with_fermi_level_in_mid_gap_eV": -1.41, "growth_for_these_energies": {"favours_the_defect": "most", "chemical_potentials_from_elements_at_0_K_eV": {"Si": 0.0, "Al": -1.95}, "in_equilibrium_with": ["elemental Si", "solid Rb₂Si₂O₅ (structure by analogy)", "solid RbAlSi₂O₆ (structure by analogy)"]}, "opposite_growth": {"chemical_potentials_from_elements_at_0_K_eV": {"Si": -7.83, "Al": -6.66}, "in_equilibrium_with": ["O₂ gas at 1000 K and 1 bar", "solid RbAlO₂ from OQMD", "solid RbAl₁₁O₁₇ from the Materials Project"], "adds_to_formation_energy_eV": 3.13}, "unpaired_electrons": {"+1": 0, "0": 1}}, "structure": {"cell": {"a": 8.756, "b": 9.209, "c": 5.324}, "sites": [["Rb", "4a", 0.0011, 0.2065, 0], ["Al", "4a", 0.1875, 0.5832, 0.0196], ["Si", "4a", 0.1934, 0.416, 0.52], ["O", "4a", 0.0097, 0.415, 0.5184], ["O", "4a", 0.2423, 0.9595, 0.743], ["O", "4a", 0.2429, 0.0337, 0.2237], ["O", "4a", 0.2476, 0.7564, 0.1024]], "relaxed_in": "r²SCAN", "starting_structure": "a calculated one from the Materials Project"}, "ground_state": {"method": "r²SCAN", "program": "our DFT code", "energy_above_hull_meV_per_atom": 0, "magnetic_order": "none"}, "notes_on_the_results": {"notes": ["Aligned by the mean electrostatic potential, HSE06's valence-band top lies 0.83 eV below r²SCAN's, and its conduction-band bottom 0.22 eV above r²SCAN's, whose gap is 5.20 eV with the supercell's settings. Unless it is said below, a deep level stays put while those edges move, so its depth changes by that edge's shift.", "The formation energies and levels are from single points in our DFT code with r²SCAN, at the same k-point, on the structures that VASP relaxed: the perfect cell's and the defect's at charges of +1, 0 and −1, and also as the trapped electron distorts it. The elements' energies are our DFT code's too, as the chemical potentials are. The structures, the spins, the orbitals that decide which states count and the relaxation that follows a capture are VASP's. So are r²SCAN's own gap and band edges above.", "It isn't known whether the defect can turn negative.", "At a charge of +1, it has 4 O at 1.61 to 1.64 Å, where Al had 4 O at 1.73 to 1.76 Å. At a charge of 0 the defect has the localised electron. 32% of its orbital is on one Si, with 49% in all on three O and 8% on one Rb nearby. The Si's 4 bonds to O, of 1.61 to 1.64 Å, lengthen by between 0.08 and 0.13 Å. The Si moves 0.36 Å relative to those neighbours.", "At a charge of −1 it or the atoms near it can rearrange, but the best such structure that was found misses being stable by 0.35 eV where it comes nearest: it has 3 O at 1.73 to 1.77 Å, where Al had 4 O at 1.73 to 1.76 Å (of which 1 O is now 2.86 Å away), and lies 0.5 Å off the site, and 2 O atoms have moved 0.9 to 1.0 Å off their sites.", "The following capture's numbers are only for information, and aren't settled, since the energy of one of its two charges isn't. At a charge of 0 the defect can capture a hole from the valence-band top, which frees 5.53 eV. The atoms then move, by 4.6 amu^½ Å in mass-weighted distance, and give 2.90 eV to phonons, so the emission peaks at 2.63 eV. Of that relaxation, 0.53 eV is the correction for the cell's size, mostly for the ions' polarisation beyond it. The motion and its forces are only those within the cell. By the forces that set off that motion, the phonons' mean energy is 66 meV, and so the Huang–Rhys factor is 44. That makes the band 1.03 eV wide at half its height in the cold, and 1.11 eV at 300 K. The two states' parabolas cross 0.60 eV up, which is the classical barrier to capture without light. Any error in HSE06's gap passes into these energies.", "At a charge of −1 at least one starting structure didn't settle, or rearranged the whole cell, and is left out.", "At a charge of 0 the electron is loosely trapped. In our tests such ones came out up to 1.1 eV deeper than in HSE06, so that charge's energy and levels aren't settled.", "These numbers aren't settled, and are only for information. With the Fermi level at the valence-band top, the formation energy came out at 1.00 eV at a charge of 0. A localised carrier's energy is from an orbital of the distorted cell without it, and moves with its band edge from r²SCAN to HSE06. Counted from the valence-band top, the runs put the level (+1/0) at 5.53 eV.", "O₂ is taken as no richer than at 1000 K and 1 bar, and all else is at 0 K. With the Fermi level less than 4.54 eV above the valence-band top its energy is below zero, so it would form until it had pushed the Fermi level back.", "Only the nearest neighbours are listed, so longer bonds may be left out. HSE06 often makes so wide a gap too narrow, by a few tenths of an eV or, in the widest, by over 2 eV, so levels may lie further from one edge or both than is given, and one just inside the true gap may be missed. The edges' error also passes into the formation energies of charged states, and of those with a shallow or localised carrier."]}, "run_times": {"this_property": ["Our DFT code, r²SCAN single point (28 atoms, 24 k-points): 16 s on 4 vCPUs (AMD EPYC).", "Our DFT code, HSE06 single point with band energies (28 atoms, 18 k-points, bands at 1 k-point): 2.0 min on 16 vCPUs (AMD EPYC).", "Our DFT code, r²SCAN single point with band energies (28 atoms, 54 k-points, bands at 4 k-points): 26 s on 4 vCPUs (AMD EPYC).", "Our DFT code, r²SCAN DFPT Γ-point phonons, permittivity and Born charges with their ground state (28 atoms, 24 k-points, further k-points of its own for the field's response): 70 s on 16 vCPUs (AMD EPYC).", "pydefect, finite-size charge corrections, 13 runs: 2 to 4 s each on 4 vCPUs, summing to 29 s.", "Our DFT code, r²SCAN single point, 5 runs (56 atoms, 1 k-point): from 12 s (charged cell) to 25 s (spin-polarised) on 4 vCPUs (Intel Xeon), summing to 77 s.", "Our DFT code, r²SCAN single point with band energies (28 atoms, 54 k-points, bands at 12 k-points): 38 s on 4 vCPUs (Intel Xeon).", "Its runs, timed or not, include those on the perfect crystal, and any on an element, but not those behind its hull of competing phases."]}}